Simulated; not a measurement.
{"formula": "SnBi", "space_group": "Imm2", "property": "Bader charges", "method": {"name": "r²SCAN+rVV10, with Bader's analysis of the density", "program": "our DFT code", "known_error": "In our tests on over 100 crystals, our DFT code's and VASP's mean charges of an element differed by 0.01 e in the median, and by about 0.3 e at most, in perchlorates, where our DFT code's match a calculation with all the electrons."}, "notes": ["A Bader charge is not an oxidation state: in a salt it's usually smaller, and in an alloy it also counts how the atoms share the space.", "Our own script averages the atoms' charges, and gives any maximum of the density on a bond between two like atoms of a non-metal or metalloid to those atoms.", "Electrons between the atoms, as in an electride, count as an atom's unless the density has a maximum there.", "The values leave out spin–orbit coupling."], "caution": "The crystal's structure or ground state is in some doubt; see the notes after the results.", "values": {"mean_charges_e": {"Sn": 0.11, "Bi": -0.11}, "mean_basin_volumes_Å3": {"Sn": 28.6, "Bi": 32.1}}, "structure": {"cell": {"a": 6.049, "b": 6.179, "c": 3.248}, "sites": [["Sn", "2a", 0, 0, 0], ["Bi", "2b", 0, 0.5, 0.2129]], "relaxed_in": "r²SCAN+rVV10", "starting_structure": "a calculated one from the Alexandria database"}, "ground_state": {"method": "r²SCAN+rVV10", "program": "our DFT code", "energy_above_hull_meV_per_atom": 93, "magnetic_order": "none"}, "notes_on_the_results": {"notes": ["The remaining notes are on the crystal's structure and ground state.", "Another structure of this formula, one built by analogy in space group Fm-3m, lies 25 meV per atom below the crystal."]}, "run_times": {"this_property": ["Our DFT code, r²SCAN+rVV10 single point with Bader charges (2 atoms, 3,993 k-points): 43 s on 4 vCPUs (Intel Xeon)."]}}